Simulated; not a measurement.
{"formula": "LiLaNp2O8", "space_group": "Cmmm", "property": "magnetic ground state among collinear orders", "method": {"name": "r²SCAN", "program": "dft", "known_error": "On compounds of Ce, Yb and the actinides in our tests, it told rightly whether a magnet has a net moment or is an antiferromagnet in 29 of 41, and gave moments to 30 of 43 that have no magnetic order."}, "notes": ["The moments are spins alone, and a site's is that within a sphere whose radius is about 0.4 of its atom's shortest bond.", "A label such as O3 counts that element's sites, in the structure's order.", "The values with spin–orbit coupling rest on a further run, with no atom moved and the spins started along c. All the others leave it out. A small change in an actinide's spin doesn't show that the coupling matters little.", "A partly filled 5f shell has several states in r²SCAN, and a calculation can end in one that is up to 0.1 eV per atom above the lowest, with another gap and another ranking of the magnetic orders.", "The moments on neptunium are the spins alone, without the orbital moment, which opposes the spin and is usually as large or larger. The real moments on neptunium, and their order, may be quite different, or they may vanish.", "r²SCAN puts the filled 5f levels of neptunium too high and the empty ones too low, so the real gap may be much wider than r²SCAN's, as it was by 1.5 to 2 eV in our tests of three dioxides.", "With spin–orbit coupling a gap in r²SCAN is usually too narrow, so it needn't be nearer the real one than the gap without."], "caution": "Some of these results are doubtful; see the notes after them.", "structure": {"cell": {"a": 6.865, "b": 7.362, "c": 6.994}, "sites": [["Li", "2a", 0, 0, 0], ["La", "2d", 0, 0, 0.5], ["Np", "4l", 0, 0.5, 0.2409], ["O", "4i", 0, 0.3268, 0], ["O", "4j", 0, 0.3258, 0.5], ["O", "8o", 0.2208, 0, 0.2348]], "relaxed_in": "r²SCAN", "starting_structure": "a calculated one from the Alexandria database"}, "values": {"magnetic_order": "antiferromagnetic", "kind_of_order_is_decided_in_this_method": true, "net_moment_μB_per_formula_unit": 0.0, "site_moments_μB": {"Np": [0.93, -0.93], "O3": [0.04, -0.04]}, "with_spin_orbit": {"sizes_of_spin_moments_μB": {"Np": 0.85}}, "without_it_on_the_same_k_points": {"sizes_of_spin_moments_μB": {"Np": 0.93}}, "list_of_orders": [{"order": "spins opposed in all of the Np–Np pairs at 3.37 Å, all at 3.62 Å and half at 5.03 Å", "energy_meV_per_magnetic_atom": -6.3}, {"order": "spins opposed in all of the Np–Np pairs at 3.37 Å, all at 3.62 Å and all at 5.03 Å", "energy_meV_per_magnetic_atom": -6.2}, {"order": "the ground state's order (spins opposed in all of the Np–Np pairs at 3.37 Å, all at 3.62 Å and none at 5.03 Å)", "energy_meV_per_magnetic_atom": -6.2}, {"order": "spins opposed in all of the Np–Np pairs at 3.37 Å, none at 3.62 Å and half at 5.03 Å", "energy_meV_per_magnetic_atom": -3.9}, {"order": "parallel spins", "energy_meV_per_magnetic_atom": 0}]}, "ground_state": {"method": "r²SCAN", "program": "dft", "energy_above_hull_meV_per_atom": 55}, "notes_on_the_results": {"notes": ["By their coarse meshes of k-points, the list's energies can be several meV off.", "Spins are opposed in all of the Np–Np pairs at 3.37 Å and in all at 3.62 Å. The spins form alternating (001) layers, 3.4 to 3.6 Å apart.", "This is the lowest state found from 13 collinear starts. The list's distances and energies, per Np, are from rougher runs with fewer k-points, on the structure relaxed from parallel spins. With the full k-points, and relaxed only where that promised a gain, this state lies 6.2 meV per Np below parallel spins. Relaxing this order promised next to no gain, so its structure is the one to which the parallel start relaxed. The order that is lowest in the list has no final run to set against this one, so the pattern of the opposed spins is in doubt. The list leaves out further states, from −3.6 up."]}}